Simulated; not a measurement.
{"formula": "Co2Rh5Pt2", "space_group": "C2/m", "property": "relaxed structure and formation energy", "method": {"name": "r²SCAN", "program": "dft", "known_error": "On magnetic metals in our tests, it missed measured formation enthalpies by 0.08 eV per atom and volumes by 2% on average. Its competing phases and elements may have used any of our builds. Put on one zero, their energies agreed within 0.13 meV per atom in nine of ten, but about one magnetic run in fifty ended in another state."}, "notes": ["A learned potential took the relaxation's first steps, and DFT finished it. No distortion of lower symmetry was looked for, except any that an order of spins or orbitals brings, so the crystal may be unstable against one.", "The values with spin–orbit coupling rest on a further run, with no atom moved and the spins started along c. All the others leave it out.", "The hull is built from a list of measured and predicted phases of these elements, in the same method. Most of those were relaxed by a learned potential and then loosely by DFT, which in a few left the potential's cell as it was.", "In our tests the cohesive energies of 22 transition metals missed by 0.4 eV per atom on average, and a compound carries its elements' errors in proportion.", "The states at the Fermi level are averaged over about 0.1 eV.", "A label such as Rh1 counts that element's sites, in the structure's order.", "The formation energy is relative to ferromagnetic fcc Co (lower in r²SCAN than its usual form), fcc Rh and fcc Pt.", "Our list of phases has no other structure of this formula, so none was compared.", "r²SCAN puts the magnetic metals Cr, Fe and Co too low in energy beside many of their compounds, so one that has been made can seem unstable, most of all where that element is among its competing phases. In our tests, the formation energies of CoSb, Co₂P, Zr₂Co, HfCo₂, FeGe, FeSi and Cr₃Si lay about 0.1 to 0.2 eV per atom above measured ones, but those of Pt's alloys with Cr or Fe (CrPt₃, FePt, FePt₃ and Fe₃Pt) lay about as far below.", "r²SCAN can give a metal moments that are too large, or that the real one lacks, and can choose the wrong order."], "values": {"formation_energy_eV_per_atom": -0.025, "energy_above_hull_meV_per_atom": 37, "cohesive_energy_eV_per_atom": 5.36, "band_gap_eV": 0.0, "states_at_fermi_level_per_eV_per_atom": 1.01, "unenhanced_sommerfeld_coefficient_mJ_per_K2_per_mol_of_atoms": 2.38, "density_g_per_cm3": 13.78, "volume_Å3_per_atom": 13.69, "magnetic_order": "ferromagnetic", "kind_of_order_is_decided_in_this_method": true, "net_moment_μB_per_formula_unit": 7.77, "formation_energy_with_spin_orbit_eV_per_atom": -0.023, "band_gap_with_spin_orbit_eV": 0.0, "states_at_fermi_level_with_spin_orbit_per_eV_per_atom": 1.04, "dimensions_of_bonding": 3, "is_polar": false, "nearest_neighbours_Å": {"Co–Rh": 2.62, "Pt–Pt": 2.64, "Rh–Rh": 2.65}, "neighbours": {"Co": "7 Rh at 2.62 to 2.70 Å, 4 Pt (2 at 2.67 and 2 at 2.70 Å) and 1 Co at 2.70 Å [cuboctahedron]", "Rh1": "6 Rh at 2.65 Å, 2 Pt at 2.67 Å and 4 Co at 2.69 Å [cuboctahedron]", "Rh2": "3 Co (2 at 2.64 and 1 at 2.70 Å), 6 Rh at 2.65 to 2.76 Å and 3 Pt (1 at 2.68 and 2 at 2.72 Å) [cuboctahedron]", "Rh3": "2 Co at 2.62 and 2.67 Å, 7 Rh at 2.65 to 2.76 Å and 3 Pt (1 at 2.71 and 2 at 2.72 Å) [cuboctahedron]", "Pt": "1 Pt at 2.64 Å, 4 Co (2 at 2.67 and 2 at 2.70 Å) and 7 Rh at 2.67 to 2.72 Å [cuboctahedron]"}, "lowest_mixture_of_other_formulas": [{"formula": "Rh", "share_of_atoms": 0.556}, {"formula": "CoPt2", "space_group": "I4/mmm", "share_of_atoms": 0.267, "formation_energy_eV_per_atom": -0.152, "structure_is_from": "Alexandria"}, {"formula": "Co3Pt", "space_group": "P6_3/mmc", "share_of_atoms": 0.178, "formation_energy_eV_per_atom": -0.117, "structure_is_from": "the Materials Project"}], "energy_above_that_mixture_meV_per_atom": 37}, "structure": {"cell": {"a": 11.292, "b": 3.808, "c": 6.035, "beta": 108.29}, "sites": [["Co", "4i", 0.4436, 0, 0.6672], ["Rh", "2a", 0, 0, 0], ["Rh", "4i", 0.2187, 0, 0.3322], ["Rh", "4i", 0.3365, 0, 0.995], ["Pt", "4i", 0.109, 0, 0.6659]], "relaxed_in": "r²SCAN", "before_relaxation": {"source": "a calculated one from the Alexandria database", "space_group": "C2/m", "cell": {"a": 11.459, "b": 3.816, "c": 6.055, "beta": 108.39}, "sites": [["Co", "4i", 0.4437, 0, 0.6646], ["Rh", "2a", 0, 0, 0], ["Rh", "4i", 0.2178, 0, 0.3318], ["Rh", "4i", 0.3359, 0, 0.9964], ["Pt", "4i", 0.1084, 0, 0.6637]]}}, "run_times": {"relaxation_and_ground_state": ["The learned potential PET-OMat, first guess at the structure, which DFT may not use (9 atoms): 8 s on 4 vCPUs (AMD EPYC).", "r²SCAN single point, 2 runs (9 atoms): 9 s (288 k-points, light settings) and 12 s (72 k-points, spin-polarised) on 4 vCPUs (AMD EPYC).", "r²SCAN single point, 18 runs (spin-polarised): from 6 s (9 atoms, 384 k-points, light settings) to 1.7 min (36 atoms, 225 k-points) on 16 vCPUs, summing to 8.4 min.", "r²SCAN relaxation, 3 runs (spin-polarised, 5 steps): from 15 s (9 atoms, 360 k-points) to 88 s (36 atoms, 80 k-points) on 16 vCPUs (AMD EPYC), summing to 2.5 min.", "r²SCAN single point with band energies (9 atoms, 784 k-points, bands at 465 k-points, spin-polarised): 61 s on 16 vCPUs (AMD EPYC).", "r²SCAN single point with density of states (9 atoms, 240 k-points, 1,920-point k-mesh for the density of states, spin-polarised): 23 s on 16 vCPUs (AMD EPYC).", "r²SCAN+SOC single point with density of states (9 atoms, 240 k-points, 1,920-point k-mesh for the density of states): 83 s on 16 vCPUs (AMD EPYC).", "Together these used 3.7 vCPU-hours."]}}